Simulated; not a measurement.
{"formula": "BaPtAl2", "space_group": "R-3m", "property": "electric field gradients and quadrupole couplings", "method": {"name": "r²SCAN", "program": "dft", "known_error": "These runs use the DFT code's usual PAW data, as the ground state did."}, "notes": ["The gradients are for atoms at rest. Vzz is the tensor's principal value of largest size. A coupling is the size of eQVzz/h, for the isotope's tabulated quadrupole moment Q (Stone, IAEA, INDC(NDS)-0833, 2021).", "Spin–orbit coupling is left out, which can move the gradients at and beside Pt. In our tests it moved some heavy elements' by next to nothing, and Bi's in Bi₂Se₃ by over half.", "We haven't compared a gradient at Pt with measurement, so the known error doesn't cover it.", "The gradients are those of the magnetic state, whose order, uneven filling of the orbitals or slight distortion can give a site a gradient or an asymmetry that the structure's symmetry forbids. Where it makes a site's atoms differ, the largest is given. An NQR line leaves out the hyperfine field of that order, which would split it.", "The remaining notes are on the crystal's structure and ground state.", "r²SCAN can give a metal moments that are too large, or that the real one lacks, and can choose the wrong order."], "caution": "Some of these results are doubtful; see the notes after them.", "structure": {"cell": {"a": 4.327, "c": 18.474}, "sites": [["Ba", "3a", 0, 0, 0], ["Pt", "3b", 0, 0, 0.5], ["Al", "6c", 0, 0, 0.1947]], "relaxed_in": "r²SCAN", "starting_structure": "a calculated one from the Alexandria database"}, "values": {"sites": {"Ba": {"Vzz_1e21_V_per_m2": -10.0, "asymmetry": 0.0, "isotope": "137Ba", "quadrupole_coupling_size_MHz": 57.2, "highest_NQR_line_MHz": 28.6}, "Pt": {"Vzz_1e21_V_per_m2": 15.0, "asymmetry": 0.0, "Vzz_axis": "along c"}, "Al": {"Vzz_1e21_V_per_m2": 3.99, "asymmetry": 0.0, "isotope": "27Al", "quadrupole_coupling_size_MHz": 14.2, "highest_NQR_line_MHz": 4.25}}}, "ground_state": {"method": "r²SCAN", "program": "dft", "energy_above_hull_meV_per_atom": 53, "magnetic_order": "ferromagnetic"}, "notes_on_the_results": {"notes": ["By Löwdin's projections in the DFT code, Pt's d orbitals hold 9.04 electrons, and dxy + dx²−y² − (dxz + dyz)/2 − dz² is −0.14, with z along the axis of Vzz. These counts move charge from anions to cations, so they compare only between sites with like neighbours, and to about 0.03 electron. A positive imbalance makes Vzz more positive, but uneven p orbitals, which aren't counted, often outweigh it.", "The gradient at Pt is what is left of large parts that cancel.", "At Ba and Al, a coarser mesh of k-points may change the gradient by up to a quarter, or by 0.04 × 10²¹ V/m² where it is small.", "The remaining notes are on the crystal's structure and ground state.", "The crystal lies 53 meV per atom above another structure of this formula, one built by analogy with a form of BaPtIn₂, in space group Cmcm."]}, "run_times": {"this_property": ["r²SCAN single point with electric field gradients (4 atoms, 10,584 k-points, spin-polarised): 60 s on 16 vCPUs (Intel Xeon).", "r²SCAN single point with electric field gradients on a coarser k-mesh as a check (4 atoms, 5,324 k-points, spin-polarised): 2.1 min on 4 vCPUs (Intel Xeon).", "r²SCAN single point (4 atoms, 2,560 k-points, spin-polarised): 25 s on 16 vCPUs (AMD EPYC).", "Together these used 31 vCPU-minutes."]}}